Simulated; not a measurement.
{"formula": "AlVO4", "space_group": "P-1", "property": "core-level binding energy in X-ray photoemission", "of": {"line": "V 2p3/2"}, "method": {"name": "HSE06 without the valence electrons' spin–orbit coupling, with a core electron taken out of one atom in a supercell of 72 atoms, and the valence electrons relaxed (ΔSCF)", "program": "dft", "known_error": "In our tests without moments, this calculation in HSE06 put 15 measured lines of elements past Ti too low by 0.4 to 2.8 eV, so only differences between one element's crystals should be set against measurements."}, "notes": ["The hole leaves the supercell charged. The DFT code adds 0.59 eV for its periodic images, with the electrons' permittivity of 3.6 to 3.7 that it gives in r²SCAN.", "Counted from the valence band's top, an energy tells as much of that top as of the atom's charge, and a spectrum that is counted from the Fermi level would lie higher.", "The sites of V are numbered as the structure lists them, and a value without a site is the mean over its atoms.", "The energies are the calculation's own, with no measured line to set their scale. In the supercell, the DFT code's search for a lower state of the electrons was off. Satellites, vibrations and surfaces are left out.", "The remaining notes are on the crystal's structure and ground state.", "In our tests on thirteen oxides of pentavalent V, the gap in r²SCAN was from 13% narrower than the measured one to 30% wider, and more often wider."], "structure": {"cell": {"a": 6.523, "b": 7.744, "c": 9.119, "alpha": 96.2, "beta": 107.21, "gamma": 101.43}, "sites": [["Al", "2i", 0.0372, 0.1926, 0.4924], ["Al", "2i", 0.251, 0.8004, 0.0918], ["Al", "2i", 0.4609, 0.383, 0.7102], ["V", "2i", 0.0029, 0.4963, 0.7553], ["V", "2i", 0.196, 0.1003, 0.8439], ["V", "2i", 0.4832, 0.1997, 0.3751], ["O", "2i", 0.0425, 0.2006, 0.9255], ["O", "2i", 0.0493, 0.0233, 0.6427], ["O", "2i", 0.0493, 0.349, 0.3521], ["O", "2i", 0.1553, 0.3685, 0.6741], ["O", "2i", 0.1594, 0.5977, 0.9319], ["O", "2i", 0.2486, 0.6354, 0.2365], ["O", "2i", 0.2528, 0.7971, 0.5326], ["O", "2i", 0.2578, 0.9351, 0.9343], ["O", "2i", 0.3546, 0.2267, 0.5239], ["O", "2i", 0.3583, 0.0093, 0.2461], ["O", "2i", 0.4563, 0.2428, 0.8612], ["O", "2i", 0.4778, 0.3818, 0.2851]], "relaxed_in": "r²SCAN", "starting_structure": "a calculated one from the Materials Project"}, "values": {"binding_energy_from_the_valence_band_top_eV": 514.36, "binding_energy_from_the_valence_band_top_by_site_eV": {"V1": 514.35, "V2": 514.42, "V3": 514.32}, "counted_from": "the valence band's top"}, "ground_state": {"method": "r²SCAN", "program": "dft", "energy_above_hull_meV_per_atom": 0, "magnetic_order": "none"}, "notes_on_the_results": {"notes": ["The same calculation in plain r²SCAN gives a mean of 517.46 eV. Part of that difference is the core's own, and alike in all of the element's crystals."]}, "run_times": {"this_property": ["HSE06 single point (36 atoms, 12 k-points): 1.7 min on 16 vCPUs (AMD EPYC).", "r²SCAN DFPT permittivity and Born charges with their ground state (36 atoms, 24 k-points): 3.9 min on 16 vCPUs (Intel Xeon).", "pydefect, image-charge correction: 2 s on 4 vCPUs (Intel Xeon).", "HSE06 ΔSCF core-level binding energy from a ground state and a spin-polarised core-hole run, 3 runs (72 atoms, 6 k-points): 30 to 35 min each on 16 vCPUs (AMD EPYC), summing to 95 min.", "r²SCAN single point (36 atoms, 12 k-points): 10 s on 4 vCPUs (AMD EPYC).", "r²SCAN ΔSCF core-level binding energy from a ground state and a spin-polarised core-hole run, 3 runs (72 atoms, 6 k-points): 47 to 49 s each on 16 vCPUs (AMD EPYC), summing to 2.4 min.", "Together these used 28 vCPU-hours."]}}